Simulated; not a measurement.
{"title": "Pd dissolved in HfN", "series": ["Guests in HfN, between the sites", "Guests in HfN, on the Hf site", "Guests in HfN, on the N site", "Pd in conducting nitrides, between the sites", "Pd in conducting nitrides, on a metal's site", "Pd in conducting nitrides, on a non-metal's site"], "method": "Plane-wave PAW DFT in our DFT code, in a neutral periodic cell of the ideal crystal, of fixed size, at 0 K, with no zero-point energy or spin–orbit coupling. The learned potential PET-OMat-S 1.0 proposed starting structures, and gives none of the values. r²SCAN relaxed them with quicker settings: a 2×2×2 k-mesh, a smearing of 0.2 eV, coarser grids, larger cores for a host's late metals, and plane waves that fade out around 390 eV. r²SCAN's energies are single points at those structures, on a 6×6×6 mesh (interpolated from a coarser one) with that cutoff at 510 eV and a search for lower electronic and magnetic states, and are extrapolated from a smearing of 0.1 eV to none. PBEsol, RPBE and optB86b-vdW gave single points on the coarse mesh, with spin only where r²SCAN has moments and with those structures stretched to each one's own lattice, and take r²SCAN's correction for the mesh.", "definitions": "A solution energy is that of putting one guest atom in the crystal, and is positive where that costs energy. The guest comes from face-centred cubic Pd. A removed host atom goes to a reservoir at either of two limits. Each is where the host meets that pure element (hexagonal close-packed Hf; N₂ gas) or, if that comes first, where the other element's vacancies cost nothing. Each method has its own limits, which are named as in r²SCAN. These are outer bounds, which ignore antisites, the host's other compounds and any that the guest would form. A relaxation volume is by how much the defect would swell a free crystal, from the cell's pressure. The strain energy is roughly what that swelling would take off the solution energy, and hasn't been taken off. A route's highest saddle includes the making of any vacancy, and so is its activation energy in equilibrium, along its easiest direction. Routes and sites that aren't listed aren't compared, and may be lower.", "known_errors": "These solution energies haven't been checked against measurements. Interstitials' barriers in compounds haven't been checked against measurements. In compounds, activation energies were on average 51% off the measured ones, and 9 of 10 were too high. That misses our mark for the values. In tests, a final mesh 1.6 times as dense moved 9 solution energies by 0.03 eV on average (0.9% of their size, and 0.06 eV at most). Cells of twice the size moved 15 solution energies by 0.05 eV on average (1.4% of their size, and 0.19 eV at most). VASP in our DFT code's place moved 9 solution energies by 0.01 eV on average (0.3% of their size, and 0.03 eV at most).", "host": {"name": "HfN", "structure": "rock salt", "space_group": "Fm-3m (225)", "r²SCAN lattice constants, Å": [4.526, 4.526, 4.526], "r²SCAN bulk modulus, GPa": 282, "supercell": "128 sites, at least 12.8 Å from their images", "formation energy, eV per atom": {"r²SCAN": -1.88, "PBEsol": -1.88, "RPBE": -1.46, "optB86b-vdW": -1.88}, "r²SCAN mean Bader charges, e": {"Hf": 2.02, "N": -2.02}, "r²SCAN chemical potentials, in eV from the pure elements'": {"Hf-rich (where N vacancies cost nothing)": {"Hf": -0.43, "N": -3.33}, "N-rich (where Hf vacancies cost nothing)": {"Hf": -1.31, "N": -2.44}}}, "sites": {"on the Hf site": {"solution energy, eV": {"against pure Hf": {"r²SCAN": 3.54, "PBEsol": 4.17, "RPBE": 3.39, "optB86b-vdW": 3.93}, "Hf-rich (where N vacancies cost nothing)": {"r²SCAN": 3.12, "PBEsol": 3.83, "RPBE": 3.02, "optB86b-vdW": 3.61}, "N-rich (where Hf vacancies cost nothing)": {"r²SCAN": 2.23, "PBEsol": 1.93, "RPBE": 2.25, "optB86b-vdW": 1.96}}, "agreement": "r²SCAN, PBEsol, RPBE and optB86b-vdW put its value against pure Hf from 3.39 to 4.17 eV, a spread of 22% of r²SCAN's value.", "in r²SCAN": {"guest's nearest atoms' distances, Å": {"N": [2.13, 2.15, 2.48, 2.48], "Hf": [2.67]}, "guest's Bader charge, e": 0.02, "guest's Bader volume, Å³": 15.1, "guest's moment, μB": 0.0, "relaxation volume, Å³": 3.7, "those distances in the perfect crystal, Å": {"N": [2.26, 2.26, 2.26, 2.26, 2.26, 2.26]}, "guest's distance from the site, Å": 0.55, "largest move of a host atom, Å": 0.23, "strain energy of the fixed cell, eV": 0.01, "atoms around the guest (x y z from it, Å)": "N 0.00 -2.08 -0.44; N 0.01 0.46 2.10; N -2.41 0.43 -0.41; N 2.41 0.43 -0.41; Hf 0.00 -1.88 1.90; N 0.00 0.42 -2.76; N 0.00 2.77 -0.40; Hf 2.24 -1.83 -0.38; Hf -2.24 -1.83 -0.38; Hf -2.23 0.40 1.84; Hf 2.24 0.40 1.84; Hf 0.00 -1.82 -2.63; Hf 0.00 2.64 1.83; Hf -2.22 0.40 -2.61; Hf 2.22 0.40 -2.61; Hf -2.22 2.63 -0.39; Hf 2.22 2.63 -0.39; N -2.26 -1.86 1.88; N 2.26 -1.86 1.88"}}, "on the N site": {"solution energy, eV": {"against pure N": {"r²SCAN": 6.55, "PBEsol": 6.51, "RPBE": 5.62, "optB86b-vdW": 6.45}, "Hf-rich (where N vacancies cost nothing)": {"r²SCAN": 3.22, "PBEsol": 3.11, "RPBE": 3.07, "optB86b-vdW": 3.0}, "N-rich (where Hf vacancies cost nothing)": {"r²SCAN": 4.11, "PBEsol": 5.01, "RPBE": 3.84, "optB86b-vdW": 4.66}}, "agreement": "r²SCAN, PBEsol, RPBE and optB86b-vdW put its value against pure N from 5.62 to 6.55 eV, a spread of 14% of r²SCAN's value.", "in r²SCAN": {"guest's nearest atoms' distances, Å": {"Hf": [2.47, 2.47, 2.47, 2.47, 2.47, 2.47]}, "guest's Bader charge, e": -1.74, "guest's Bader volume, Å³": 19.3, "guest's moment, μB": 0.0, "relaxation volume, Å³": 15.5, "those distances in the perfect crystal, Å": {"Hf": [2.26, 2.26, 2.26, 2.26, 2.26, 2.26]}, "guest's distance from the site, Å": 0.0, "largest move of a host atom, Å": 0.2, "strain energy of the fixed cell, eV": 0.14, "atoms around the guest (x y z from it, Å)": "Hf 0.00 -2.47 0.00; Hf -2.47 0.00 0.00; Hf 0.00 0.00 2.47; Hf 2.47 0.00 0.00; Hf 0.00 2.47 0.00; Hf 0.00 0.00 -2.47; N -2.29 0.00 -2.29; N 0.00 2.29 2.29; N 2.29 2.29 0.00; N -2.29 -2.29 0.00; N 2.29 0.00 2.29; N 0.00 -2.29 -2.29; N -2.29 2.29 0.00; N -2.29 0.00 2.29; N 0.00 2.29 -2.29; N 0.00 -2.29 2.29; N 2.29 0.00 -2.29; N 2.29 -2.29 0.00"}}, "added, as an interstitial": {"solution energy, eV": {"r²SCAN": 8.63, "PBEsol": 8.87, "RPBE": 8.17, "optB86b-vdW": 8.65}, "agreement": "r²SCAN, PBEsol, RPBE and optB86b-vdW put it from 8.17 to 8.87 eV, a spread of 8% of r²SCAN's value.", "in r²SCAN": {"form": "The guest is on a site of N, 0.14 Å from its centre. An atom of N lies off the sites, 2.0 Å from the guest.", "guest's nearest atoms' distances, Å": {"N": [2.0], "Hf": [2.41, 2.41, 2.42, 2.55, 2.55, 2.55]}, "guest's Bader charge, e": -1.34, "guest's Bader volume, Å³": 17.7, "guest's moment, μB": 0.0, "relaxation volume, Å³": 26.3, "atoms around the guest (x y z from it, Å)": "N 1.15 -1.15 -1.15; Hf 0.07 -0.07 2.41; Hf 0.07 2.41 -0.08; Hf -2.41 -0.08 -0.08; Hf 0.08 -2.54 -0.09; Hf 2.54 -0.08 -0.08; Hf 0.08 -0.09 -2.54; N -2.23 -0.08 2.23; N 0.08 2.23 2.23; N -2.23 2.23 -0.08; N 2.38 -0.09 2.19; N 2.38 2.19 -0.09; N 0.08 -2.38 2.19; N -2.19 -2.38 -0.08; N -2.19 -0.08 -2.38; N 0.08 2.19 -2.38", "strain energy of the fixed cell, eV": 0.41}}}, "compared": {"Hf-rich (where N vacancies cost nothing)": {"lowest of these sites": {"r²SCAN": "Hf site", "PBEsol": "N site", "RPBE": "Hf site", "optB86b-vdW": "N site"}, "each route's highest saddle over the guest on its lowest site, or in a pair with a vacancy where that lies lower, eV": {"as an interstitial": {"r²SCAN": 6.71, "PBEsol": 6.86, "RPBE": 6.35, "optB86b-vdW": 6.82}, "by Hf vacancies": {"r²SCAN": 3.93, "PBEsol": 5.71, "RPBE": 3.52, "optB86b-vdW": 5.29}, "by N vacancies": {"r²SCAN": 3.37, "PBEsol": 3.4, "RPBE": 3.04, "optB86b-vdW": 3.35}}, "such a pair's depth under the lowest site, with its vacancy paid for and with no clusters, eV": {"on N sites": {"r²SCAN": -0.05, "PBEsol": 0.05, "RPBE": -0.02, "optB86b-vdW": 0.04}}, "lowest of these routes": {"r²SCAN": "by N vacancies", "PBEsol": "by N vacancies", "RPBE": "by N vacancies", "optB86b-vdW": "by N vacancies"}}, "N-rich (where Hf vacancies cost nothing)": {"lowest of these sites": {"r²SCAN": "Hf site", "PBEsol": "Hf site", "RPBE": "Hf site", "optB86b-vdW": "Hf site"}, "each route's highest saddle over the guest on its lowest site, or in a pair with a vacancy where that lies lower, eV": {"as an interstitial": {"r²SCAN": 7.68, "PBEsol": 8.08, "RPBE": 7.23, "optB86b-vdW": 7.93}, "by Hf vacancies": {"r²SCAN": 3.13, "PBEsol": 3.13, "RPBE": 2.87, "optB86b-vdW": 3.08}, "by N vacancies": {"r²SCAN": 6.11, "PBEsol": 8.41, "RPBE": 5.45, "optB86b-vdW": 7.78}}, "such a pair's depth under the lowest site, with its vacancy paid for and with no clusters, eV": {"on Hf sites": {"r²SCAN": 0.08, "PBEsol": 0.09, "RPBE": 0.11, "optB86b-vdW": 0.1}}, "lowest of these routes": {"r²SCAN": "by Hf vacancies", "PBEsol": "by Hf vacancies", "RPBE": "by Hf vacancies", "optB86b-vdW": "by Hf vacancies"}}}, "run_times": ["r²SCAN relaxation of the perfect supercell, in our DFT code (128 atoms): 129 s on 16 vCPUs (AMD EPYC).", "r²SCAN single points at the full cutoff, on the fine mesh with a search for lower electronic states, and on the coarse mesh, in our DFT code, 5 runs (128 to 129 atoms): 49 to 59 s each on one H100.", "single points in PBEsol, RPBE, optB86b-vdW, in our DFT code, 4 runs (128 to 129 atoms): 206 to 1,505 s each on 8 vCPUs (AMD EPYC, AMD EPYC 9755, Intel Xeon).", "relaxations of a reference crystal or molecule in each functional, in our DFT code, 8 runs (1 to 2 atoms): 8 to 22 s each on 8 vCPUs (AMD EPYC, Intel Xeon).", "a search for single sites' forms with the learned potential PET-OMat-S 1.0, which only proposes structures, 2 runs (128 atoms): 79 to 84 s each on 4 vCPUs (AMD EPYC, Intel Xeon).", "r²SCAN relaxations of one site, in our DFT code, 2 runs (128 atoms): 182 to 1,024 s each on 8 vCPUs (AMD EPYC, Intel Xeon).", "r²SCAN single points at the full cutoff, on the fine mesh with a search for lower electronic states, and on the coarse mesh, in our DFT code (128 atoms): 775 s on 32 vCPUs (AMD EPYC).", "a search for forms and paths with the learned potential PET-OMat-S 1.0, which only proposes structures (129 atoms): 1,066 s on 8 vCPUs (AMD EPYC).", "a stretch of the search for the lowest path, which is many r²SCAN relaxations and elastic bands, in our DFT code, 7 runs (129 atoms): 2,064 to 4,177 s each on 16 vCPUs (AMD EPYC, Intel Xeon)."]}